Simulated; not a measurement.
{"formula": "Bi3In5S12", "space_group": "C2/m", "property": "point defect", "of": {"defect": "Pb on Bi's site", "site": ["Bi", "4i", 0.447, 0, 0.2903]}, "method": {"name": "r²SCAN supercell at one k-point, searched from several starting structures in PBEsol, corrected for its size, and set against HSE06's band edges", "program": "VASP 6.6.1, with our DFT code for the band edges and the permittivity, and pydefect 0.10.1 for the correction", "known_error": "Twenty-four acceptors' levels were 0.26 eV from measured ones on average, and mostly too deep; formation energies were 0.5 eV off for Schottky and Frenkel pairs, nearly all in halides, and a like calculation of neutral oxygen vacancies was 0.8 eV off."}, "notes": ["Spin–orbit coupling is left out, and could move a level in the 6p shell of Pb by half an eV or more, though hardly one in its 6s shell.", "Only the nearest neighbours are listed, so longer bonds may be left out.", "The remaining notes are on the crystal's structure and ground state.", "With spin–orbit coupling a gap in r²SCAN is usually too narrow, so it needn't be nearer the real one than the gap without."], "caution": "Some of these results are doubtful; see the notes after them.", "values": {"host_band_gap_eV": 2.09, "stable_charges": [1, -1], "transition_levels": [{"charges": "+1/-1", "above_valence_band_eV": 0.14, "below_conduction_band_eV": 1.95}], "formation_energy_with_fermi_level_at_valence_band_top_eV": {"+1": 0.81, "-1": 1.09}, "formation_energy_with_fermi_level_in_mid_gap_eV": 0.04, "growth_for_these_energies": {"favours_the_defect": "most", "chemical_potentials_from_elements_at_0_K_eV": {"Pb": -1.4, "Bi": -1.1}, "in_equilibrium_with": ["the phases into which the crystal would decompose, in its place", "elemental S", "solid In₂S₃ from the Materials Project", "solid BiInS₃ (structure by analogy)", "solid PbIn₂S₄ from the Materials Project"]}}, "structure": {"cell": {"a": 33.42, "b": 3.893, "c": 14.465, "beta": 90.37}, "sites": [["Bi", "4i", 0.1344, 0, 0.4855], ["Bi", "4i", 0.3228, 0, 0.7698], ["Bi", "4i", 0.447, 0, 0.2903], ["In", "2a", 0, 0, 0], ["In", "2c", 0, 0, 0.5], ["In", "4i", 0.0699, 0, 0.22], ["In", "4i", 0.2179, 0, 0.9161], ["In", "4i", 0.3264, 0, 0.2799], ["In", "4i", 0.4022, 0, 0.0058], ["S", "4i", 0.0057, 0, 0.3186], ["S", "4i", 0.0621, 0, 0.9013], ["S", "4i", 0.1144, 0, 0.6816], ["S", "4i", 0.1251, 0, 0.1028], ["S", "4i", 0.1931, 0, 0.3483], ["S", "4i", 0.2217, 0, 0.7372], ["S", "4i", 0.2277, 0, 0.0902], ["S", "4i", 0.3185, 0, 0.459], ["S", "4i", 0.3376, 0, 0.1016], ["S", "4i", 0.397, 0, 0.6897], ["S", "4i", 0.4473, 0, 0.473], ["S", "4i", 0.4661, 0, 0.8947]], "relaxed_in": "r²SCAN", "starting_structure": "a calculated one from the Materials Project"}, "ground_state": {"method": "r²SCAN", "program": "our DFT code", "energy_above_hull_meV_per_atom": 10, "magnetic_order": "none"}, "notes_on_the_results": {"notes": ["Charges from +1 to −1 were calculated, in a supercell of 120 atoms whose images lie 11.7 Å apart. There, at one mean-value k-point, away from Γ, VASP relaxed twelve defect structures with PBEsol, and then, with r²SCAN, the best at each charge that the defect held. A relaxation stops, often at its first step in the second functional, once it is predicted to gain under 4 meV more in the first or 8 meV in the second, and that gain is counted. One that runs out of steps may have up to 50 meV left. The size correction (after Kumagai and Oba) uses a static permittivity of 28 to 63 by axis. Of three sites it is on the one that is lowest at a charge of −1, by 0.22 and 0.30 eV in PBEsol. Its other charges were started only there, and on another site its levels may differ. Of the six sites that Bi has, only three were calculated.", "Aligned by the mean electrostatic potential, HSE06's valence-band top lies 0.33 eV below r²SCAN's, and its conduction-band bottom 0.12 eV above r²SCAN's, whose gap is 1.65 eV with the supercell's settings. These values leave out spin–orbit coupling, which narrows the ground state's gap by 0.12 eV. Unless it is said below, a deep level stays put while those edges move, so its depth changes by that edge's shift.", "The level (+1/−1) takes more than one electron at once (negative U), and there the charge 0 lies 0.12 eV higher with its hole self-trapped (and its self-interaction taken out).", "At a charge of −1, it has 7 S at 2.83 to 3.29 Å, where Bi had 7 S at 2.64 to 3.40 Å. At a charge of +1, it has 7 S at 2.85 to 3.08 Å, where Bi had 5 S at 2.64 to 2.86 Å, and lies 0.7 Å off the site, and one S atom has moved 0.9 Å off its site, and two S have formed a bond of 2.13 Å.", "These energies put the crystal 10 meV per atom above its competing phases of other formulas, which is within the functional's error, so it is taken as level with them, which narrows the chemical potentials' range or fixes them.", "These further numbers aren't settled. The distortion that traps the hole costs 0.38 eV, so that its light would peak at 1.70 eV.", "With the Fermi level at the valence-band top, the formation energy is 1.07 eV at a charge of 0. By these runs that charge is never stable.", "With the Fermi level less than 1.00 eV below the conduction-band bottom its energy is below zero, so it would form until it had pushed the Fermi level back.", "The remaining notes are on the crystal's structure and ground state.", "The crystal's relaxation began in space group P1 with 40 atoms in the primitive cell, and ended within 0.03 Å of the higher symmetry of space group C2/m.", "The ground state's band edges weren't searched for again with spin–orbit coupling, so its gap with that may be too wide.", "Spin–orbit coupling narrows the gap in r²SCAN little, if at all. In our tests on such compounds of Pb, Bi or Po, that gap was typically 20 to 30% narrower than HSE06's, which may itself be too wide."]}, "run_times": {"this_property": ["Our DFT code, r²SCAN single point, 2 runs (40 atoms): 12 s (10 k-points) and 76 s (48 k-points) on 16 vCPUs (Intel Xeon).", "Our DFT code, HSE06 single point with band energies (40 atoms, 6 k-points, bands at 4 k-points): 5.5 min on 32 vCPUs (Intel Xeon).", "Our DFT code, r²SCAN single point with band energies (40 atoms, 20 k-points, bands at 4 k-points): 17 s on 16 vCPUs (AMD EPYC).", "Our DFT code, r²SCAN DFPT Γ-point phonons, permittivity and Born charges with their ground state (40 atoms, 20 k-points, further k-points of its own for the field's response): 21 min on 16 vCPUs (Intel Xeon).", "Our DFT code, r²SCAN DFPT Γ-point phonons with their ground state (40 atoms, 64 k-points): 74 min on 16 vCPUs (Intel Xeon).", "pydefect, finite-size charge corrections, 15 runs: 2 to 9 s each on 4 vCPUs (AMD EPYC), summing to 57 s.", "Its runs, timed or not, include those on the perfect crystal, and any on an element, but not those behind its hull of competing phases."]}}